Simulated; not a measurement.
{"formula": "Y2NiGa2", "space_group": "C2/m", "property": "relaxed structure and formation energy", "method": {"name": "r²SCAN", "program": "dft", "known_error": "On alloys and other crystals with few anions or none in our tests, it missed measured formation enthalpies by 0.05 eV per atom and volumes by 1.5% on average. Its competing phases and elements may have used any of our builds. Put on one zero, their energies agreed within 0.13 meV per atom in nine of ten, but about one magnetic run in fifty ended in another state."}, "notes": ["A learned potential took the relaxation's first steps, and DFT finished it. No distortion of lower symmetry was looked for, except any that an order of spins or orbitals brings, so the crystal may be unstable against one.", "The hull is built from a list of measured and predicted phases of these elements, in the same method. Most of those were relaxed by a learned potential and then loosely by DFT, which in a few left the potential's cell as it was.", "In our tests the cohesive energies of 22 transition metals missed by 0.4 eV per atom on average, and a compound carries its elements' errors in proportion.", "The states at the Fermi level are averaged over about 0.1 eV.", "A label such as Y1 counts that element's sites, in the structure's order.", "The formation energy is relative to hcp Y (ferromagnetic in r²SCAN, unlike the real metal; the moments lower that metal by about 40 meV per Y atom), ferromagnetic fcc Ni and α-Ga.", "Our list of phases has no other structure of this formula, so none was compared."], "structure": {"cell": {"a": 10.551, "b": 4.209, "c": 10.359, "beta": 117.45}, "sites": [["Y", "4i", 0.0087, 0, 0.334], ["Y", "4i", 0.189, 0, 0.1158], ["Ni", "4i", 0.2765, 0, 0.6545], ["Ga", "4i", 0.3411, 0, 0.4403], ["Ga", "4i", 0.4833, 0, 0.1184]], "relaxed_in": "r²SCAN", "before_relaxation": {"source": "a calculated one from the Alexandria database", "space_group": "C2/m", "cell": {"a": 10.585, "b": 4.229, "c": 10.435, "beta": 117.45}, "sites": [["Y", "4i", 0.0075, 0, 0.3331], ["Y", "4i", 0.1898, 0, 0.1162], ["Ni", "4i", 0.2764, 0, 0.6553], ["Ga", "4i", 0.3433, 0, 0.4409], ["Ga", "4i", 0.482, 0, 0.1183]]}}, "values": {"formation_energy_eV_per_atom": -0.68, "energy_above_hull_meV_per_atom": 20, "cohesive_energy_eV_per_atom": 4.39, "band_gap_eV": 0.0, "states_at_fermi_level_per_eV_per_atom": 0.54, "unenhanced_sommerfeld_coefficient_mJ_per_K2_per_mol_of_atoms": 1.28, "density_g_per_cm3": 6.12, "volume_Å3_per_atom": 20.41, "magnetic_order": "none", "dimensions_of_bonding": 3, "is_polar": false, "nearest_neighbours_Å": {"Ni–Ga": 2.41, "Y–Ga": 2.98}, "neighbours": {"Y1": "7 Ga at 2.99 to 3.25 Å, 4 Ni (2 at 3.05, 1 at 3.07 and 1 at 3.22 Å) and 4 Y (1 at 3.53, 1 at 3.56 and 2 at 3.73 Å)", "Y2": "6 Ga (1 at 2.98, 2 at 3.03 and 3 at 3.09 Å), 2 Ni at 3.07 Å and 6 Y at 3.56 to 3.83 Å", "Ni": "4 Ga (2 at 2.41, 1 at 2.54 and 1 at 2.60 Å) and 6 Y (2 at 3.05, 3 at 3.07 and 1 at 3.22 Å)", "Ga1": "3 Ni (2 at 2.41 and 1 at 2.60 Å), 6 Y at 2.98 to 3.25 Å and 1 Ga at 2.99 Å", "Ga2": "1 Ni at 2.54 Å, 1 Ga at 2.63 Å (Ni–Ga–Ga 111°) and 7 Y (2 at 2.99, 2 at 3.03 and 3 at 3.09 Å)"}, "shortest_distances_of_other_pairs_Å": {"Ni–Ni": 3.65}, "lowest_mixture_of_other_formulas": [{"formula": "YNiGa", "space_group": "Pnma", "share_of_atoms": 0.6, "formation_energy_eV_per_atom": -0.658, "structure_is_from": "the Materials Project"}, {"formula": "YGa", "space_group": "Cmcm", "share_of_atoms": 0.4, "formation_energy_eV_per_atom": -0.764, "structure_is_from": "the Materials Project"}], "energy_above_that_mixture_meV_per_atom": 20}, "notes_on_the_results": {"notes": ["The relaxed crystal is itself among the listed phases, one from Alexandria.", "No lower state came from starting with parallel or opposed spins."]}, "run_times": {"relaxation_and_ground_state": ["The learned potential PET-OMat, first guess at the structure, which DFT may not use (10 atoms): 15 s on 4 vCPUs (Intel Xeon).", "r²SCAN single point, 3 runs (10 atoms): from 10 s (196 k-points, light settings) to 17 s (64 k-points, spin-polarised) on 4 vCPUs (AMD EPYC), summing to 41 s.", "r²SCAN single point, 9 runs: from 11 s to 37 s (both of those: 10 atoms, 196 k-points, spin-polarised, light settings) on 16 vCPUs (AMD EPYC), summing to 2.8 min.", "r²SCAN relaxation (10 atoms, 240 k-points, 6 steps): 16 s on 16 vCPUs (AMD EPYC).", "r²SCAN single point with band energies (10 atoms, 240 k-points, bands at 282 k-points): 16 s on 16 vCPUs (AMD EPYC).", "Together these used 57 vCPU-minutes."]}}